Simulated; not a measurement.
{"formula": "RbPb2PuO6", "space_group": "R3", "property": "electric field gradients and quadrupole couplings", "method": {"name": "r²SCAN+U (U = 1 eV on Pu)", "program": "dft", "known_error": "In our tests on 74 crystals, none a known magnet or with a U, 83 quadrupole couplings lay typically 10% from the measured ones, but small ones can be far off, and in four salts with nearly degenerate d orbitals Fe's Mössbauer splittings were mostly 1.6 to 3 times too large."}, "notes": ["The gradients are for atoms at rest. Vzz is the tensor's principal value of largest size. A coupling is the size of eQVzz/h, for the isotope's tabulated quadrupole moment Q (Stone, IAEA, INDC(NDS)-0833, 2021). A site's number counts its element's sites in the structure's order.", "Spin–orbit coupling is left out, which can move the gradients at and beside Pb and Pu. In our tests it moved some heavy elements' by next to nothing, and Bi's in Bi₂Se₃ by over half.", "We haven't compared a gradient at Pb1 and Pb2 with measurement, so the known error doesn't cover it.", "The gradients are those of the magnetic state, whose order, uneven filling of the orbitals or slight distortion can give a site a gradient or an asymmetry that the structure's symmetry forbids. Where it makes a site's atoms differ, the largest is given. An NQR line leaves out the hyperfine field of that order, which would split it.", "The remaining notes are on the crystal's structure and ground state.", "With spin–orbit coupling a gap in r²SCAN+U is usually too narrow, so it needn't be nearer the real one than the gap without.", "r²SCAN+U can choose the wrong magnetic order, or give one to a crystal that really has none."], "caution": "Some of these results are doubtful; see the notes after them.", "values": {"sites": {"Rb": {"Vzz_1e21_V_per_m2": 3.95, "asymmetry": 0.0, "Vzz_axis": "along c", "isotope": "87Rb", "quadrupole_coupling_size_MHz": 12.8, "highest_NQR_line_MHz": 6.38}, "Pb1": {"Vzz_1e21_V_per_m2": 9.54, "asymmetry": 0.0}, "Pb2": {"Vzz_1e21_V_per_m2": 6.76, "asymmetry": 0.01}, "Pu": {"Vzz_1e21_V_per_m2": null}, "O1": {"Vzz_1e21_V_per_m2": 4.66, "asymmetry": 0.63, "isotope": "17O", "quadrupole_coupling_size_MHz": 2.88, "highest_NQR_line_MHz": 0.811}, "O2": {"Vzz_1e21_V_per_m2": 4.3, "asymmetry": 0.84, "isotope": "17O", "quadrupole_coupling_size_MHz": 2.66, "highest_NQR_line_MHz": 0.722}}}, "structure": {"cell": {"a": 6.202, "c": 16.55}, "sites": [["Rb", "3a", 0, 0, 0], ["Pb", "3a", 0, 0, 0.2132], ["Pb", "3a", 0, 0, 0.7386], ["Pu", "3a", 0, 0, 0.5287], ["O", "9b", 0.0074, 0.2803, 0.4636], ["O", "9b", 0.098, 0.7037, 0.2701]], "relaxed_in": "r²SCAN+U (U = 1 eV on Pu)", "starting_structure": "a calculated one from the Alexandria database"}, "ground_state": {"method": "r²SCAN+U", "program": "dft", "energy_above_hull_meV_per_atom": 170, "magnetic_order": "antiferromagnetic"}, "notes_on_the_results": {"notes": ["In 10²¹ V/m², Vzz comes out as +4.55 (asymmetry 0.03) at Pu. That isn't given as a value, since the f shell may be partly filled, and this calculation can't be relied on for which of its orbitals are filled.", "Where the asymmetry is near 1, Vzz's sign and axis say little.", "The remaining notes are on the crystal's structure and ground state.", "The ground state's moments on plutonium are the spins alone, without the orbital moments that spin–orbit coupling brings. The real moments on plutonium, and their order, may be quite different, or they may vanish.", "The electrons with a U may settle in several states, and this is the lowest that a search found in this cell."]}, "run_times": {"this_property": ["r²SCAN+U single point with electric field gradients (20 atoms, 108 k-points, spin-polarised): 3.1 min on 16 vCPUs (Intel Xeon)."]}}